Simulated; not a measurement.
{"formula": "Nb2Ru2SbAs", "space_group": "Pm", "property": "effective masses", "method": {"name": "r²SCAN without spin–orbit coupling or phonons, as the bare bands' conductivity masses, averaged over each edge's carriers at 300 K", "program": "The DFT code and BoltzTraP2 26.3.1", "known_error": "We have no test on the edges of a gap that may lie between d levels, whose masses depend strongly on the functional."}, "notes": ["A carrier's mass is the harmonic mean over directions.", "The distance to the next band is the least at one k-point, among the states within 0.1 eV of the edge.", "Coordinates of k are in the reciprocal axes of the conventional cell."], "caution": "Some of these results are doubtful; see the notes after them.", "values": {"electron_mass_mₑ": 0.32, "electron_masses_by_direction_mₑ": {"along [101]": 0.29, "along [10−1]": 0.34, "along b": 0.34}, "electron_density_of_states_mass_mₑ": 0.4, "effective_density_of_conduction_states_at_300_K_per_cm3": 6.4e+18, "conduction_bottom_at": "zone-boundary point k = (0, 0.5, 0)", "distance_to_the_next_conduction_band_eV": 0.04, "hole_mass_mₑ": 0.7, "hole_masses_by_direction_mₑ": {"along b": 0.61, "at 8° from a": 0.73, "at 8° from the normal to the ab plane": 0.8}, "hole_density_of_states_mass_mₑ": 1.0, "effective_density_of_valence_states_at_300_K_per_cm3": 2.6e+19, "valence_top_at": "zone-boundary point k = (0.5, 0.5, −0.5)", "distance_to_the_next_valence_band_eV": 0.0}, "structure": {"cell": {"a": 10.482, "b": 4.277, "c": 10.493, "beta": 109.49}, "sites": [["Nb", "1a", 0, 0, 0], ["Nb", "1a", 0.2433, 0, 0.7522], ["Nb", "1a", 0.4949, 0, 0.4888], ["Nb", "1a", 0.7491, 0, 0.2467], ["Nb", "1b", 0.1216, 0.5, 0.3649], ["Nb", "1b", 0.369, 0.5, 0.1232], ["Nb", "1b", 0.6265, 0.5, 0.8766], ["Nb", "1b", 0.87, 0.5, 0.6216], ["Ru", "1a", 0.2432, 0, 0.9994], ["Ru", "1a", 0.4974, 0, 0.7479], ["Ru", "1a", 0.741, 0, 0.4911], ["Ru", "1a", 0.9996, 0, 0.2431], ["Ru", "1b", 0.1196, 0.5, 0.6282], ["Ru", "1b", 0.3698, 0.5, 0.3642], ["Ru", "1b", 0.6282, 0.5, 0.1275], ["Ru", "1b", 0.8774, 0.5, 0.8774], ["Sb", "1a", 0.4969, 0, 0.9992], ["Sb", "1a", 0.7475, 0, 0.7467], ["Sb", "1a", 0.997, 0, 0.4957], ["Sb", "1b", 0.3703, 0.5, 0.6204], ["As", "1a", 0.2467, 0, 0.2459], ["As", "1b", 0.1215, 0.5, 0.8746], ["As", "1b", 0.6215, 0.5, 0.3699], ["As", "1b", 0.8737, 0.5, 0.1225]], "relaxed_in": "r²SCAN", "starting_structure": "a calculated one from the Open Quantum Materials Database"}, "ground_state": {"method": "r²SCAN", "program": "dft", "energy_above_hull_meV_per_atom": 18, "magnetic_order": "none"}, "notes_on_the_results": {"notes": ["The gap of these bands, 0.48 eV, is well under HSE06's with spin–orbit coupling, 0.94, but HSE06 can overstate the gaps of such compounds, so either may be the nearer.", "The remaining notes are on the crystal's structure and ground state.", "In r²SCAN, a gap as narrow as this crystal's is often half the real one, or less."]}, "run_times": {"this_property": ["r²SCAN single point with band energies, 6 runs (24 atoms, 60 k-points): from 81 s (bands at 39 k-points) to 3.7 min (bands at 320 k-points) on 16 vCPUs (Intel Xeon), summing to 16 min.", "BoltzTraP2, band interpolation and Boltzmann transport (24 atoms, 6 bands, 657 irreducible k-points): 19 s on 4 vCPUs (AMD EPYC).", "Together these used 4.2 vCPU-hours."]}}